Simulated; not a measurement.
{"formula": "Mg9Fe3Al8Si12O48", "space_group": "P1", "property": "refractive index and optical absorption", "method": {"name": "r²SCAN+U by independent particles, moved to HSE06's gap, without excitons, local fields, phonons or spin–orbit coupling", "program": "dft", "known_error": "We have no test on magnets, and in our tests on 54 other crystals with direct gaps over 1.2 eV, it missed the refractive index measured below the gap by 3% on average."}, "notes": ["In a magnet one shift for all transitions is crude, and those within an ion's own shell, which colour many such crystals, are missing.", "The onsets share the error of HSE06's gap. In our tests on 44 magnetic insulators of 3d metals, HSE06 missed the measured gap, mostly an edge of absorption, by 0.7 eV on average, and was usually too wide.", "The remaining notes are on the crystal's structure and ground state.", "In our tests on oxides, the gap in r²SCAN with a U missed measured ones by 0.5 eV on average, and was about as often too wide as too narrow.", "r²SCAN+U can choose the wrong magnetic order, or give one to a crystal that really has none.", "With a U, an order of the d orbitals can distort a crystal far more than it really does."], "caution": "Some of these results are doubtful; see the notes after them.", "structure": {"cell": {"a": 9.932, "b": 9.934, "c": 9.935, "alpha": 109.48, "beta": 109.35, "gamma": 109.57}, "sites": [["Mg", "1a", 0, 0, 0], ["Mg", "1a", 0.0002, 0.3753, 0.1252], ["Mg", "1a", 0.2491, 0.1229, 0.6211], ["Mg", "1a", 0.3752, 0.3754, 0.2494], ["Mg", "1a", 0.4994, 0.8735, 0.1225], ["Mg", "1a", 0.75, 0.5, 0.2496], ["Mg", "1a", 0.7505, 0.6253, 0.625], ["Mg", "1a", 0.8751, 0.1253, 0.5003], ["Mg", "1a", 0.875, 0.6257, 0.9999], ["Fe", "1a", 0.2492, 0.4979, 0.7485], ["Fe", "1a", 0.3751, 0.8765, 0.7483], ["Fe", "1a", 0.5018, 0.0009, 0.499], ["Al", "1a", 0.1243, 0.2496, 0.3739], ["Al", "1a", 0.1243, 0.7502, 0.3739], ["Al", "1a", 0.1254, 0.7508, 0.8749], ["Al", "1a", 0.1256, 0.2502, 0.8754], ["Al", "1a", 0.625, 0.2506, 0.3749], ["Al", "1a", 0.6253, 0.7502, 0.8755], ["Al", "1a", 0.6256, 0.2508, 0.8756], ["Al", "1a", 0.6259, 0.7502, 0.3752], ["Si", "1a", 0.0005, 0.8761, 0.6255], ["Si", "1a", 0.2479, 0.9998, 0.2487], ["Si", "1a", 0.2499, 0.6251, 0.1247], ["Si", "1a", 0.3753, 0.1262, 0.0019], ["Si", "1a", 0.3751, 0.623, 0.4987], ["Si", "1a", 0.5006, 0.3755, 0.6255], ["Si", "1a", 0.5023, 0.5015, 0.002], ["Si", "1a", 0.7499, 0.1257, 0.1252], ["Si", "1a", 0.7514, 0.0002, 0.7518], ["Si", "1a", 0.8754, 0.3757, 0.7501], ["Si", "1a", 0.875, 0.8756, 0.2501], ["Si", "1a", 0.999, 0.5013, 0.4986], ["O", "1a", 0.0041, 0.5467, 0.356], ["O", "1a", 0.0061, 0.8353, 0.7731], ["O", "1a", 0.0214, 0.0647, 0.3922], ["O", "1a", 0.021, 0.3317, 0.7547], ["O", "1a", 0.0405, 0.3541, 0.4934], ["O", "1a", 0.0431, 0.065, 0.6721], ["O", "1a", 0.1062, 0.852, 0.0605], ["O", "1a", 0.108, 0.6306, 0.1714], ["O", "1a", 0.1406, 0.6501, 0.6864], ["O", "1a", 0.1412, 0.8711, 0.5763], ["O", "1a", 0.2067, 0.1466, 0.2527], ["O", "1a", 0.2081, 0.4365, 0.0784], ["O", "1a", 0.2284, 0.1679, 0.9962], ["O", "1a", 0.2278, 0.435, 0.3563], ["O", "1a", 0.2415, 0.9544, 0.3911], ["O", "1a", 0.2443, 0.6667, 0.9775], ["O", "1a", 0.3105, 0.3304, 0.576], ["O", "1a", 0.3136, 0.3546, 0.8604], ["O", "1a", 0.3272, 0.7641, 0.4927], ["O", "1a", 0.3297, 0.9385, 0.9633], ["O", "1a", 0.4223, 0.1318, 0.8602], ["O", "1a", 0.4217, 0.6623, 0.6866], ["O", "1a", 0.4371, 0.0477, 0.2915], ["O", "1a", 0.4395, 0.7662, 0.2701], ["O", "1a", 0.5055, 0.2338, 0.6728], ["O", "1a", 0.5092, 0.6508, 0.9638], ["O", "1a", 0.5222, 0.2688, 0.19], ["O", "1a", 0.5224, 0.6292, 0.4574], ["O", "1a", 0.5426, 0.3712, 0.479], ["O", "1a", 0.5434, 0.5467, 0.1901], ["O", "1a", 0.6087, 0.9366, 0.9783], ["O", "1a", 0.6105, 0.0479, 0.7585], ["O", "1a", 0.6427, 0.5638, 0.7733], ["O", "1a", 0.6437, 0.4545, 0.996], ["O", "1a", 0.7071, 0.1296, 0.2713], ["O", "1a", 0.71, 0.9535, 0.5632], ["O", "1a", 0.7291, 0.8716, 0.2934], ["O", "1a", 0.7296, 0.2344, 0.5608], ["O", "1a", 0.7453, 0.2682, 0.0792], ["O", "1a", 0.7454, 0.852, 0.7916], ["O", "1a", 0.8105, 0.4544, 0.4572], ["O", "1a", 0.812, 0.7336, 0.4792], ["O", "1a", 0.8291, 0.3709, 0.8924], ["O", "1a", 0.8295, 0.8348, 0.0618], ["O", "1a", 0.9205, 0.7327, 0.254], ["O", "1a", 0.9216, 0.5641, 0.7908], ["O", "1a", 0.9385, 0.1676, 0.1715], ["O", "1a", 0.9398, 0.147, 0.8936]], "relaxed_in": "r²SCAN+U (U = 2.5 eV on Fe)", "starting_structure": "a calculated one from the Materials Project"}, "values": {"refractive_index_at_long_wavelengths": 1.71, "electronic_permittivity": 2.94, "refractive_index_at_589_nm": 1.73, "birefringence_at_long_wavelengths": 0.003, "birefringence_at_589_nm": 0.004, "abbe_number": 71, "onset_of_direct_absorption_at_1_per_μm_eV": 5.71, "onset_above_band_gap_eV": 1.6, "onset_of_direct_absorption_at_10_per_μm_eV": 7.45, "direct_absorption_at_589_nm_per_μm": 0, "efficiency_of_an_ideal_solar_cell_0.5_μm_thick_by_direct_absorption_percent": 0.0}, "ground_state": {"method": "r²SCAN+U", "program": "dft", "energy_above_hull_meV_per_atom": 16, "magnetic_order": "ferrimagnetic", "kind_of_order_is_decided_in_this_method": false}, "notes_on_the_results": {"notes": ["Every transition is moved up by 0.75 eV, which makes the least direct gap 4.13 eV, as in HSE06. The band gap in HSE06 is 4.11 eV, and without a phonon or the flip of a spin nothing is absorbed between the two.", "The transition across r²SCAN+U's least direct gap, at Γ, is forbidden or nearly so: its Kane energy 2|p|²/m is under 0.01 eV. The first transition at that point whose mean Kane energy is 1 eV or more lies 2.85 eV higher.", "Direct absorption that is under 1 per μm, but can still matter in a thick piece, begins at the least direct gap of 4.13 eV.", "Some polarisation reaches 1 per μm at 5.29 eV, but from 5.32 to 5.69 eV none does, and only at 6.11 eV do they all. The first polarisation lies at 24° from c and the last at 40° from b, 82° apart. In between, the strongest absorption falls back to 0.00 per μm, at 5.46 eV.", "A weaker band lies below the main absorption, and the onset at 1 per μm may be either's.", "The remaining notes are on the crystal's structure and ground state.", "The crystal's structure is within 0.1 Å of space group C2.", "The crystal's relaxation began in space group C2 with 80 atoms in the primitive cell, and didn't keep that symmetry.", "The magnetic order is undecided, since the lowest states are too close to rank with confidence."]}, "run_times": {"this_property": ["HSE06 single point with band energies (80 atoms, 8 k-points, bands at 4 k-points, spin-polarised): 4.9 min on 32 vCPUs (Intel Xeon).", "r²SCAN+U single point with independent-particle optics (80 atoms, 4×4×4 k-mesh, 453 bands, k·p interpolation between the k-points, spin-polarised): 9.5 min on 32 vCPUs (Intel Xeon).", "r²SCAN+U single point with independent-particle optics (80 atoms, 4×4×4 k-mesh, 1 k-point for the optics, 125 empty bands, spin-polarised): 30 min on 16 vCPUs (Intel Xeon).", "Together these used 16 vCPU-hours."]}}